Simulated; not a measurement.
{"formula": "Sm(SeO3)Cl", "space_group": "Pnma", "property": "point defect", "of": {"defect": "O vacancy", "site": ["O", "4c", 0.2519, 0.25, 0.8145]}, "method": {"name": "r²SCAN supercell at one k-point, searched from several starting structures in PBEsol, corrected for its size, and set against HSE06's band edges", "program": "VASP 6.6.1, with our DFT code for the band edges and the permittivity, and pydefect 0.10.1 for the correction", "known_error": "Seven anion vacancies' levels were 0.6 eV from measured ones on average; formation energies were 0.5 eV off for Schottky and Frenkel pairs, nearly all in halides, and a like calculation of neutral oxygen vacancies was 0.8 eV off."}, "notes": ["Only the nearest neighbours are listed, so longer bonds may be left out.", "The remaining notes are on the crystal's structure and ground state.", "Sm is calculated as trivalent, with its 4f electrons held in the core, so their moment and levels are left out. Its PAW file is pslibrary's, regenerated with an added f projector that was set by agreement with VASP.", "Sm's empty 4f level may really lie below the conduction band, and narrow the gap.", "The gap in r²SCAN is usually too narrow, unless a real 4f level lies inside it."], "caution": "Some of these results are doubtful; see the notes after them.", "values": {"stable_charges": null, "transition_levels": null, "formation_energy_with_fermi_level_at_valence_band_top_eV": null, "formation_energy_with_fermi_level_in_mid_gap_eV": null}, "structure": {"cell": {"a": 7.38, "b": 7.104, "c": 8.974}, "sites": [["Sm", "4c", 0.1087, 0.25, 0.0382], ["Se", "4c", 0.213, 0.25, 0.6308], ["Cl", "4c", 0.4438, 0.25, 0.1823], ["O", "4c", 0.2519, 0.25, 0.8145], ["O", "8d", 0.143, 0.5754, 0.0688]], "relaxed_in": "r²SCAN", "starting_structure": "a calculated one from the Materials Project"}, "ground_state": {"method": "r²SCAN", "program": "our DFT code", "energy_above_hull_meV_per_atom": 0, "magnetic_order_without_4f_moments": "none"}, "notes_on_the_results": {"notes": ["Charges from +2 to −4 were calculated, in a supercell of 48 atoms whose images lie 10.2 Å apart. There, at one mean-value k-point, away from Γ, VASP relaxed 15 defect structures with PBEsol, and then, with r²SCAN, the best at each charge that the defect held. A relaxation stops, often at its first step in the second functional, once it is predicted to gain under 4 meV more in the first or 8 meV in the second, and that gain is counted. One that runs out of steps may have up to 50 meV left. The size correction (after Kumagai and Oba) uses a static permittivity of 7.7 to 9.0 by axis. Of two sites it is on the one that is lowest at a charge of +2, by 0.15 eV in PBEsol. Its other charges were started only there, and on another site its levels may differ.", "The band edges are HSE06's, by our DFT code, 6.0 eV apart. Aligned by the mean electrostatic potential, HSE06's valence-band top lies 0.59 eV below r²SCAN's, and its conduction-band bottom 0.44 eV above r²SCAN's, whose gap is 5.01 eV with the supercell's settings. The 4f electrons of Sm are held in the core, so any band edge, level or trapping that they would bring is left out. Unless it is said below, a deep level stays put while those edges move, so its depth changes by that edge's shift.", "The defect's levels aren't settled, since at a charge of −3 and −4 the whole cell rearranged. Started from the same rearrangement, the perfect supercell gains nothing that matters in PBEsol, so the rearrangement is the defect's own, and reaches too far for this cell.", "The study goes on without counting those runs of the defect, so none of the numbers below is settled. That leaves no calculated state at a charge of −4, though one there may be stable. It may lie far lower, so any formation energy below may be far too high, and any charge beyond those that were calculated is a guess. As the Fermi level rises through the gap, the defect's charge goes from +2 to +1, then 0, then −2, then −3. (+2/+1) lies 1.43 eV above the valence-band top and 4.62 eV below the conduction-band bottom. (+1/0) lies 2.45 eV above the valence-band top and 3.59 eV below the conduction-band bottom. (0/−2) lies 4.35 eV above the valence-band top and 1.69 eV below the conduction-band bottom. It takes more than one electron at once (negative U), and there the charge −1 lies 0.14 eV higher. (−2/−3) lies 5.28 eV above the valence-band top and 0.76 eV below the conduction-band bottom.", "At a charge of +2, its nearest Se (at first 1.67 Å away) moves about 0.5 Å outwards. At a charge of +1, with one unpaired electron and 53% of the atoms' spin on one Se, its nearest Se (at first 1.67 Å away) moves about 0.15 Å outwards. At a charge of 0, its nearest Se (at first 1.67 Å away) moves about 0.2 Å inwards. At a charge of −2, one Se atom nearby moves 1.0 Å towards the site, and then has 1 O at 1.85 Å. At a charge of −3, with one unpaired electron and 58% of the atoms' spin on one Se, one O atom nearby moves 1.2 Å away from the site, and then has 2 Sm at 2.08 Å.", "Formation energy, not settled: 1.70 eV with the Fermi level in mid-gap (−2.17 eV at the valence-band top and −2.43 eV at the conduction-band bottom), with a chemical potential, counted from the element at 0 K, of −1.45 eV for O, in equilibrium with elemental Se, solid Sm₃O₂(SeO₃)₂Cl from OQMD and solid Sm₂O(SeO₃)₂ from OQMD. By these energies the crystal can't form from Cl₂ and O₂ at 1000 K and 1 bar (−1.20 eV for Cl and −1.10 eV for O), so the growth that needs the least of those gases is taken, whether or not it is the best. Where the energy is below zero, the defect would form until it had moved the Fermi level. The competing phases have Sm only as trivalent, so a real phase with another valence could raise the defect's least cost.", "At a charge of +1 the defect can capture an electron from the conduction-band bottom, which frees 3.59 eV. Its luminescence isn't settled, since its levels aren't, so these numbers are only for information. The atoms then move, by 5.7 amu^½ Å in mass-weighted distance, and give 1.05 eV to phonons, so the emission peaks at 2.54 eV. Of that relaxation, 0.39 eV is the correction for the cell's size, mostly for the ions' polarisation beyond it. The motion and its forces are only those within the cell. By the forces that set off that motion, the phonons' mean energy is 62 meV, and so the Huang–Rhys factor is 17. That makes the band 0.60 eV wide at half its height in the cold, and 0.66 eV at 300 K. The two states' parabolas cross 1.5 eV up, which is the classical barrier to capture without light. Any error in HSE06's gap passes into these energies.", "At a charge of −3 and −4 at least one starting structure didn't settle, or rearranged the whole cell, and is left out. At a charge of −3 the defect has more electrons than its kind usually holds. The extra electrons may be trapped on the host's atoms beside it, and no run shows whether they would be lower if trapped far away.", "These further numbers aren't settled. States at a charge of −3 and −4 aren't counted, since the whole cell rearranged. If they are counted, then by r²SCAN's own states, at +2, +1, 0, −1, −2, −3 and −4, (−2/−4) lies 1.51 eV below the conduction-band bottom, and the uncounted state at a charge of −3 misses being stable by 0.05 eV."]}, "run_times": {"this_property": ["Our DFT code, r²SCAN single point (24 atoms, 24 k-points): 25 s on 4 vCPUs (Intel Xeon).", "Our DFT code, HSE06 single point with band energies (24 atoms, 3×3×3 k-mesh, bands at 3 k-points): 4.9 min on 16 vCPUs (Intel Xeon).", "Our DFT code, r²SCAN single point with band energies (24 atoms, 54 k-points, bands at 4 k-points): 47 s on 4 vCPUs (Intel Xeon).", "Our DFT code, r²SCAN DFPT Γ-point phonons, permittivity and Born charges with their ground state (24 atoms, 24 k-points, 32-point k-mesh for the field's response in a reduced basis): 9.6 min on 16 vCPUs (AMD EPYC).", "pydefect, finite-size charge corrections, 21 runs: 2 to 3 s each on 4 vCPUs, summing to 47 s.", "Its runs, timed or not, include those on the perfect crystal, and any on an element, but not those behind its hull of competing phases."]}}